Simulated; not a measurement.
{"formula": "Sr2Pb7O16", "space_group": "R-3", "property": "spin–orbit splittings at the band edges", "method": {"name": "r²SCAN with spin–orbit coupling", "program": "dft", "known_error": "In our tests on 11 semiconductors with no atom heavier than tellurium, r²SCAN's split-off energies were typically 5% under the measured ones (in Carrier and Wei, arXiv:cond-mat/0403409), while its gaps are usually too narrow, and its spin splittings have had only one test against measurement (Sakano et al., arXiv:1205.3005)."}, "notes": ["The bands, and so the gap, were made self-consistent with spin–orbit coupling, with no atom moved.", "The crystal has an inversion, which with time reversal keeps every level twofold, so no band's spins are split.", "Coordinates of k are in the reciprocal axes of the conventional cell."], "caution": "The crystal's structure or ground state is in some doubt; see the notes after the results.", "values": {"r²SCAN_gap_without_the_coupling_eV": 0.16, "r²SCAN_gap_with_the_coupling_eV": 0.18, "valence_top_at": "near k = (0.11, 0.31, 0.89)", "conduction_bottom_at": "Γ", "valence_spin_splitting_meV": 0, "valence_spin_splitting_coefficient_α_eV_Å": 0, "conduction_spin_splitting_meV": 0, "conduction_spin_splitting_coefficient_α_eV_Å": 0}, "structure": {"cell": {"a": 6.701, "c": 27.213}, "sites": [["Sr", "6c", 0, 0, 0.3343], ["Pb", "3a", 0, 0, 0], ["Pb", "18f", 0.0039, 0.3595, 0.8847], ["O", "6c", 0, 0, 0.2368], ["O", "6c", 0, 0, 0.4301], ["O", "18f", 0.0056, 0.2895, 0.961], ["O", "18f", 0.0154, 0.2791, 0.1378]], "relaxed_in": "r²SCAN", "starting_structure": "a guess, made by putting other elements into another crystal's structure, and relaxing or resizing it with learned potentials"}, "ground_state": {"method": "r²SCAN", "program": "dft", "energy_above_hull_meV_per_atom": 0, "magnetic_order": "none"}, "notes_on_the_results": {"notes": ["Without the coupling, neither edge is a threefold level that lies clear of the other bands, so no split-off energy is given.", "The remaining notes are on the crystal's structure and ground state.", "In r²SCAN, a gap as narrow as this crystal's is often half the real one, or less."]}, "run_times": {"this_property": ["r²SCAN+SOC single point with band energies (25 atoms, 49 k-points, with a search for the band edges over many further k-points): 19 s on 16 vCPUs (Intel Xeon)."]}}